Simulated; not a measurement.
{"formula": "Ti2Co2Ni", "space_group": "Cmcm", "property": "magnetic ordering temperature, exchange couplings and magnons", "method": {"name": "r²SCAN linear response, with a classical Monte Carlo", "program": "The DFT code and UppASD 6.0.2"}, "notes": ["These values belong to the calculated collinear order, which may well not be the real one, and another order would have others.", "The spins are turned slightly, with all the electrons free to relax, and the energy is mapped on E = −Σ J e·e over pairs of unit vectors, so a positive J favours parallel spins.", "The Curie–Weiss temperature is much rougher than an ordering temperature, and can have the wrong sign where couplings compete.", "A coupling's neighbours are the number of such pairs that an atom of its first site has, on average.", "An element's sites are numbered as they come in the structure.", "The remaining notes are on the crystal's structure and ground state.", "r²SCAN puts the magnetic metals Cr, Fe and Co too low in energy beside many of their compounds, so one that has been made can seem unstable, most of all where that element is among its competing phases.", "r²SCAN can give a metal moments that are too large, or that the real one lacks, and can choose the wrong order."], "values": {"curie_temperature_K": 607, "mean_field_temperature_K": 1160, "curie_weiss_temperature_K": 924, "model_keeps_the_order": true, "magnon_bandwidth_meV": 914, "mean_spins_with_what_they_induce_μB": {"Co1": 1.21, "Co2": 0.89}, "chief_couplings": [{"pair": "Co1–Co1", "distance_Å": 2.54, "neighbours": 4, "spins": "parallel", "J_meV": 65.4}, {"pair": "Co1–Co1", "distance_Å": 3.01, "neighbours": 2, "spins": "parallel", "J_meV": 19.9}, {"pair": "Co1–Co1", "distance_Å": 4.1, "neighbours": 2, "spins": "parallel", "J_meV": -3.8}, {"pair": "Co2–Co2", "distance_Å": 3.02, "neighbours": 2, "spins": "parallel", "J_meV": 33.8}, {"pair": "Co2–Co2", "distance_Å": 3.02, "neighbours": 2, "spins": "parallel", "J_meV": 24.8}, {"pair": "Co2–Co2", "distance_Å": 4.1, "neighbours": 2, "spins": "parallel", "J_meV": 3.4}, {"pair": "Co2–Co2", "distance_Å": 4.27, "neighbours": 4, "spins": "parallel", "J_meV": 2.8}, {"pair": "Co2–Co2", "distance_Å": 6.02, "neighbours": 2, "spins": "parallel", "J_meV": 3.9}, {"pair": "Co1–Co2", "distance_Å": 4.06, "neighbours": 1, "spins": "opposed", "J_meV": -7.6}]}, "structure": {"cell": {"a": 3.011, "b": 20.699, "c": 4.099}, "sites": [["Ti", "4c", 0, 0.0509, 0.25], ["Ti", "4c", 0, 0.8427, 0.25], ["Co", "4c", 0, 0.2502, 0.25], ["Co", "4c", 0, 0.4464, 0.25], ["Ni", "4c", 0, 0.6477, 0.25]], "relaxed_in": "r²SCAN", "starting_structure": "a calculated one from the Alexandria database"}, "ground_state": {"method": "r²SCAN", "program": "dft", "energy_above_hull_meV_per_atom": 94, "magnetic_order": "ferrimagnetic"}, "notes_on_the_results": {"notes": ["In this calculation it is a metal. The moments on Ti1 (0.27 μB) and Ti2 (0.19 μB) count as induced, and not as spins. Induced moments are by Hirshfeld's partitioning.", "All of one atom's couplings add up to: Co1 +308, Co2 +165 meV. In such a sum each counts as positive where it favours this order. The model fades them out between 12 and 24 Å, and each sum is of the faded ones, though the chief couplings are given whole. In the model, parallel spins lie 9.6 meV per spin above this order, with the structure held.", "In the model this order is stable against every small turn, so no spiral, canting or other order lies lower.", "Near its ordering temperature its more weakly coupled spins have lost most of their order, which loosens the ties among the rest. So that temperature is from a second Monte Carlo, on a larger sample that is shaped for the stiffness left there. It is only an estimate, and may be the temperature at which the order spreads across one of that sample's layers. Pairs with the small moments of Co2 carry 40% of the couplings. Such moments change their size as they turn, which the model leaves out, so the temperatures are rough. In a ferrimagnet the Curie–Weiss temperature describes only the susceptibility far above the transition, and says little about the transition itself.", "The magnons are from linear spin-wave theory without anisotropy, and the long waves' energy doesn't go as the square of their wavevector, so no stiffness is given for them. The higher magnons would be broadened by the electrons' spin flips.", "The response is on a k-mesh of 800 points, with a smearing of 0.1 eV.", "A metal's distant couplings converge slowly. In our test on 142 metals of up to 16 atoms, by the force theorem, a k-mesh 1.5 times as fine, with the couplings faded out by 36 Å, changed the mean-field temperature by a median 1%. It changed those stiffnesses and magnon speeds that we would give as values by a median 3%, and one in ten by over 14%, and it reversed the order's stability against small turns in 9 of the metals."]}, "run_times": {"this_property": ["r²SCAN single point (10 atoms, 189 k-points, spin-polarised, light settings): 30 s on 4 vCPUs (AMD EPYC).", "r²SCAN single point with exchange couplings (10 atoms, 800 k-points, spin-polarised): 9.3 min on 16 vCPUs (Intel Xeon).", "UppASD, classical Heisenberg Monte Carlo temperature scan with the model's ground state and spin waves (4 spins and 3,616 couplings per cell, supercells of some thousands of spins): 9.6 min on 4 vCPUs (Intel Xeon).", "UppASD, classical Heisenberg Monte Carlo temperature scan on a larger sample (a supercell of some tens of thousands of spins): 10 min on 16 vCPUs (AMD EPYC).", "Together these used 5.9 vCPU-hours."]}}